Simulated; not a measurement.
{"formula": "CuAu2F12", "space_group": "C2/c", "property": "orbital make-up of the electronic states", "method": {"name": "r²SCAN+U (U = 3 eV on Cu), with Löwdin's projections of the states", "program": "our DFT code", "known_error": "In our tests on eleven compounds of Cr to Ni, VASP's U, which acts on other orbitals than our DFT code's, gave the d states 1 to 9 points more of the valence edge, in one made the lowest empty state another band's, and moved the d states' centre up by up to 0.4 eV and the anion's p down by up to 0.6 in the five where those were compared, while another choice of orbitals often changes a share by 10 to 60% of itself."}, "notes": ["Our DFT code projects the states on free atoms' orbitals, made orthogonal by Löwdin's method, and our own script averages over energy, so counts and shares are approximate.", "A shell's centre is the mean energy of the middle 80% of its filled states, over all its element's atoms, and its marks are the means around their 10% and 90% points. Its count includes its share of the bonds, so a formally empty shell has one too.", "What a shell has below the lowest energy that is counted, as in the 2s bands of N, O and F, is left out, so its count can be short.", "Energies are from the valence-band top, and states are counted down to −12 eV. A shell may have gaps between its marks, so its centre is a mean and needn't be a level. Weight in a distant band can pull a mark far out, and the centre too.", "The U lowers the filled states of the shell that it acts on and raises the empty ones, so these figures depend on its size.", "The shares of the highest filled and the lowest empty state are means over any states that are degenerate with them. Those within 0.3 eV can differ, since a flatter band nearby can outweigh that state.", "The rest of the states lies in shells that aren't named, such as most elements' outer s, or in no orbital, as between the atoms. Most metals' empty p shells aren't projected on, so their neighbours' counts and shares take in part of that weight.", "These states are calculated without spin–orbit coupling, which would split Au 5d.", "The remaining notes are on the crystal's structure and ground state.", "In our tests on five chlorides and bromides, the gap in r²SCAN with a U was up to 1.5 eV too narrow. We have tested no fluoride, whose gap may be several eV too narrow.", "r²SCAN+U can choose the wrong magnetic order, or give one to a crystal that really has none.", "Where Cu is beyond divalent, the gap and the moments can be false: r²SCAN with a U gave both to LaCuO₃, whose films are paramagnetic metals (Wang et al., arXiv:2504.07369, 2025)."], "caution": "The crystal's structure or ground state is in some doubt; see the notes after the results.", "values": {"filled_shells": {"Cu 3d": {"electrons_per_atom": 9.0, "centre_eV": -3.05, "lower_mark_eV": -5.2, "upper_mark_eV": -1.0}, "Au 5d": {"electrons_per_atom": 7.9, "centre_eV": -5.19, "lower_mark_eV": -7.0, "upper_mark_eV": -0.5}, "F 2p": {"electrons_per_atom": 5.5, "centre_eV": -2.44, "lower_mark_eV": -5.9, "upper_mark_eV": -0.6}}, "shares_within_0.3_eV_of_the_valence_band_top_percent": {"F 2p": 74, "Au 5d": 19, "Cu 3d": 6, "the rest": 1}, "shares_within_0.3_eV_of_the_conduction_band_bottom_percent": {"F 2p": 36, "Cu 3d": 35, "Au 5d": 25, "the rest": 4}, "shares_of_the_highest_filled_state_percent": {"F 2p": 67, "Cu 3d": 16, "Au 5d": 16, "the rest": 1}, "shares_of_the_lowest_empty_state_percent": {"F 2p": 36, "Cu 3d": 33, "Au 5d": 27, "the rest": 4}, "other_spins_edge_below_the_valence_band_top_eV": 0.06, "other_spins_edge_above_the_conduction_band_bottom_eV": 0.39, "top_and_bottom_have_opposite_spins": false}, "structure": {"cell": {"a": 10.306, "b": 8.396, "c": 9.828, "beta": 114.63}, "sites": [["Cu", "4e", 0, 0.1761, 0.25], ["Au", "8f", 0.2497, -0.0008, 0.6265], ["F", "8f", 0.1298, 0.159, 0.4891], ["F", "8f", 0.123, -0.0064, 0.731], ["F", "8f", 0.1338, 0.3437, 0.7398], ["F", "8f", 0.1293, 0.3362, 0.2358], ["F", "8f", 0.134, 0.1579, 0.9968], ["F", "8f", 0.1296, 0.4943, 0.4732]], "relaxed_in": "r²SCAN+U (U = 3 eV on Cu)", "starting_structure": "a guess, made by putting other elements into another crystal's structure, and relaxing or resizing it with learned potentials"}, "ground_state": {"method": "r²SCAN+U", "program": "our DFT code", "energy_above_hull_meV_per_atom": 0, "magnetic_order": "ferromagnetic", "kind_of_order_is_decided_in_this_method": false}, "notes_on_the_results": {"notes": ["The remaining notes are on the crystal's structure and ground state.", "The magnetic order is undecided, since the lowest states are too close to rank with confidence.", "The gap depends on the order: in r²SCAN+U and on the same k-points, another state, with opposed spins and no net moment, has a gap that is 0.07 eV wider.", "The electrons with a U may settle in several states, and this is the lowest that a search found in this cell."]}, "run_times": {"this_property": ["Our DFT code, r²SCAN+U single point with density of states (30 atoms, 48 k-points, 567-point k-mesh for the density of states, spin-polarised): 4.0 min on 16 vCPUs (Intel Xeon)."]}}